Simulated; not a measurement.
{"formula": "BaSi4O9", "space_group": "P-6c2", "property": "point defect", "of": {"defect": "Cl on O's site", "site": ["O", "12l", 0.1102, 0.4395, 0.107]}, "method": {"name": "HSE06 supercell at one k-point, with the atoms relaxed from where r²SCAN left them after a search in PBEsol, and corrected for its size, with r²SCAN's changes of energy in a larger supercell of 224 atoms", "program": "VASP 6.6.1, with our DFT code for the band gap and the permittivities, and pydefect 0.10.1 for the correction", "known_error": "Twenty donors' levels were 0.13 eV from measured ones on average, but the eight deeper than 0.1 eV were 0.3 off and the worst 1.2; those tests had no larger supercell and no relaxation in the hybrid."}, "notes": ["The remaining notes are on the crystal's structure and ground state.", "The gap in r²SCAN is typically 20 to 30% too narrow, by our tests."], "caution": "Some of these results are doubtful; see the notes after them.", "structure": {"cell": {"a": 6.511, "c": 9.376}, "sites": [["Ba", "2a", 0, 0, 0], ["Si", "2c", "1/3", "2/3", 0], ["Si", "6k", 0.4544, 0.0328, 0.25], ["O", "6k", 0.4024, 0.2567, 0.25], ["O", "12l", 0.1102, 0.4395, 0.107]], "relaxed_in": "r²SCAN", "starting_structure": "a calculated one from the Materials Project"}, "values": {"host_band_gap_eV": 6.19, "stable_charges": [1, -1], "transition_levels": [{"charges": "+1/-1", "above_valence_band_eV": 4.51, "below_conduction_band_eV": 1.68}]}, "ground_state": {"method": "r²SCAN", "program": "our DFT code", "energy_above_hull_meV_per_atom": 9, "magnetic_order": "none"}, "notes_on_the_results": {"notes": ["Charges from +1 to −1 were calculated, in a supercell of 84 atoms whose images lie 11.3 Å apart. There, at one mean-value k-point, away from Γ, VASP relaxed 20 defect structures with PBEsol, and then, with r²SCAN, the best at each charge that the defect held. A relaxation stops, often at its first step in the second functional, once it is predicted to gain under 4 meV more in the first or 8 meV in the second, and that gain is counted. One that runs out of steps may have up to 50 meV left. The size correction (after Kumagai and Oba) uses a static permittivity of 7.6 to 8.3 by axis. Each of two sites of O had its own search through the charges. The numbers here are for the site O2, on which the defect costs least in r²SCAN, to within 0.05 eV, at a charge of −1.", "VASP then relaxed the perfect cell and three of the defect's structures in HSE06, on the same lattice. The perfect cell's atoms moved by up to 0.01 Å, which gained 0.01 eV, and the defect's structures were given the same moves beforehand. The valence-band top is the perfect cell's highest level, moved by r²SCAN's step from its k-point to the true top, and the gap of 6.2 eV is HSE06's by our DFT code.", "With r²SCAN, VASP also relaxed the states that are stable or nearly so in a larger supercell, of 224 atoms whose images lie 14.7 Å apart, and corrected them likewise. That changed their energies by −0.15 eV at +1, −0.02 eV at 0 and −0.03 eV at −1. HSE06 wasn't run in that cell, and its energies at those charges are given the same changes.", "As the Fermi level rises through the gap, the defect's charge goes from +1 to −1. (+1/−1) lies 4.51 eV above the valence-band top and 1.68 eV below the conduction-band bottom. It takes more than one electron at once (negative U), and there the charge 0 lies 0.53 eV higher.", "Counting from the valence-band top, the study from r²SCAN's energies, in the same gap, has (+1/−1) at 4.43 eV.", "At a charge of +1, it has 2 Si at 2.04 to 2.60 Å and 1 Ba at 2.96 Å, where O had 2 Si at 1.60 to 1.78 Å and 1 Ba at 2.77 Å, and lies 0.9 Å off the site. At a charge of −1, it has 6 Si at 2.76 to 3.01 Å, 11 O at 2.83 to 2.97 Å and 3 Ba at 3.56 to 3.70 Å, where O had 2 Si at 1.60 to 1.78 Å, 3 O at 2.51 to 2.71 Å and 1 Ba at 2.77 Å (of which 1 Si is now 3.72 Å away), and lies 2.7 Å off the site.", "The defect's own relaxation in HSE06 gained 0.02 eV at +1, 0.02 eV at 0 and 0.03 eV at −1.", "The levels on the other site are only for information, and are from r²SCAN's energies in the first supercell, counted from HSE06's valence-band top. On O1 it costs 0.05 eV more in mid-gap, and has (+1/−1) at 4.63 eV.", "At a charge of −1 it has moved so far that it is really an interstitial beside a vacancy. Only the nearest neighbours are listed, so longer bonds may be left out. An element's sites are numbered in the order in which the structure lists them.", "HSE06 often makes so wide a gap too narrow, by a few tenths of an eV or, in the widest, by over 2 eV, so levels may lie further from one edge or both than is given, and one just inside the true gap may be missed."]}, "run_times": {"this_property": ["Our DFT code, r²SCAN single point (28 atoms, 48 k-points): 16 s on 4 vCPUs (Intel Xeon 6975P-C).", "Our DFT code, HSE06 single point with band energies (28 atoms, 18 k-points, bands at 2 k-points): 70 s on 16 vCPUs (AMD EPYC).", "Our DFT code, r²SCAN single point with band energies (28 atoms, 75 k-points, bands at 4 k-points): 17 s on 4 vCPUs (AMD EPYC).", "Our DFT code, r²SCAN DFPT Γ-point phonons, permittivity and Born charges with their ground state (28 atoms, 48 k-points, further k-points of its own for the field's response): 5 s on one H100 GPU.", "pydefect, finite-size charge corrections, 26 runs: 2 to 4 s each on 4 vCPUs, summing to 57 s.", "Its runs, timed or not, include those on the perfect crystal, and the semilocal search for the defect's structures."]}}